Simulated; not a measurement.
{"subject": "InN with Sn on 2.78% of the In sites (8.9×10²⁰ cm⁻³)", "series": ["Dopants on 2.78% of the In sites of InN (8.9×10²⁰ cm⁻³)", "Sn on In in InN"], "host": {"name": "InN", "space_group": "P6_3mc", "conventional_vectors_ang": {"a": [1.774, 3.072, 0.0], "b": [1.774, -3.072, 0.0], "c": [0.0, 0.0, -5.722]}, "about": "Its lattice was relaxed beforehand in our DFT code, with r²SCAN.", "conduction_edge_at": "Γ", "valence_edge_at": "Γ"}, "cell": {"about": "One neutral dopant in a periodic cell with the undoped lattice, so the dopants form an ordered array, all of them substitutional, with no pairs, clusters or compensating defects. It doesn't show whether so much can be dissolved, or how much of it would be active in a real sample. In particular, one neutral dopant can't form a negative DX centre by taking another's electron.", "formula": "In35N36Sn", "nearest_dopants_apart_ang": 10.6, "vectors_ang": [[5.321, -9.217, 0.0], [-5.321, -9.217, 0.0], [0.0, 0.0, -11.444]]}, "structure": {"method": "r²SCAN in VASP 6.6.1 (our patched build), on a k-mesh of 3×3×3, through Γ, with our own optimiser. PBEsol first relaxed 6 starts with no symmetry in a cell of 72 atoms: the dopant on its site, with its neighbours moved out or in, with a bond broken in either of two ways, and shaken. r²SCAN then relaxed the lowest few there, each with the symmetry that it nearly had, and the best once more with no symmetry and a bond stretched. A form with less symmetry is taken only if it's lower by about 0.03 eV. In r²SCAN, a dopant whose valence differs from the replaced atom's began with a moment, and unless one is given lost it, or was lower without it. A hybrid's own relaxation, which wasn't run, might trap a carrier that this leaves free.", "site": "In site, beside 4 N", "point_group": "3m", "keeps_the_site's_symmetry": true, "dopant's_move_ang": 0.0, "bonds_ang": ["N 2.092", "N 2.092", "N 2.092", "N 2.096"], "the_replaced_atom's_bonds_ang": ["N 2.161", "N 2.161", "N 2.161", "N 2.171"], "atoms_near_the_dopant_ang": ["Sn 0.000 0.000 0.000", "N 0.000 1.983 -0.668", "N -1.717 -0.991 -0.668", "N 1.717 -0.991 -0.668", "N 0.000 0.000 2.096", "In 0.000 2.063 2.861", "In -1.787 -1.031 2.861", "In 1.787 -1.032 2.861", "In 0.000 2.047 -2.876", "In -1.773 -1.024 -2.876", "In 1.773 -1.024 -2.876", "N 0.000 0.000 -3.547", "In -1.770 -3.088 0.008", "In 1.790 3.077 0.008", "In 1.770 -3.088 0.008", "In 3.560 0.011 0.008", "In -1.790 3.077 0.008", "In -3.560 0.011 0.008", "N 0.000 -4.094 -0.695", "N 3.546 2.047 -0.695", "N -3.546 2.047 -0.695", "N -1.772 -3.072 2.169", "N 1.775 3.071 2.169", "N 1.772 -3.072 2.169", "N 3.547 0.001 2.169", "N -1.775 3.071 2.169", "N -3.547 0.001 2.169"]}, "lattice_strain": {"method": "r²SCAN in VASP 6.6.1 (our patched build): the doped cell's stress, less the undoped cell's and corrected for the plane waves' cutoff and the forces left on its atoms, over the host's stiffness. This is the strain that would free the cell, to first order, averaged over the dopant's orientations. It includes the free carriers' own effect. The bands below are at the undoped lattice, and the gap's further change is the undoped host's under this strain, in r²SCAN.", "known_error": "Against measured lattices, for 17 dopants in Si, Ge, diamond, GaAs, GaSb and two oxides, the median error in the strain over the dopants' density was 0.25 Å³, or 9%, with every sign right, which passed our check. In those oxides, Nb's in SrTiO₃ was 1% too large, and Sn's in In₂O₃ 37% too small. It has no layered host.", "mean_linear_strain_percent": 0.055, "by_axis_percent": {"across c": 0.015, "along c": 0.136}, "linear_strain_over_the_dopants'_density_ang3": 0.62}, "bands": {"method": "Each method is a self-consistent run in VASP 6.6.1 (our patched build) on the structure above, with a Gaussian smearing of 0.08 eV and no spin–orbit coupling. Our own script unfolds its orbitals by projecting them on the host's Bloch states. A doped cell's band edge is where most of the weight of the host's edge state has gone, so the dopant's own states may lie in the gap beyond it. Where the dopant splits degenerate states, an edge or valley is the mean of those that fold onto one k-point of the cell. Changes are from the same cell with no dopant, and an edge's own shift is against the mean potential at the cores of the host's atoms beyond the dopant's neighbours. A share on an atom is that of the weight within all the atoms' spheres. Carriers count as free where over half of their orbital (or 35%, if that gives a whole number of them) lies on the host's few states nearest the edge, or nearly all on its nearest dozen, and the edge itself holds some. Two filled orbitals that share one such state evenly count as one. The plane waves reach 430 eV, with the PAW files In_d_GW, N_GW and Sn_d. The undoped host's Fermi surface for that many carriers comes from fine k-meshes of its primitive cell, in the same method, at 0 K, and gives the rigid bands' values. The unfolded band's shift and slope at one pair of k-points then give the values with the dopant, and those with the same carriers in a uniform background in its place. Those points lie away from the array's Bragg planes, on HSE06's surface for the nearest of 0.5, 1, 2 or 3 carriers in the cell. An ordered array also slows an orbital just by mixing in the host's states that it folds nearby, as a random alloy wouldn't. So the slope is divided by that which the same mixture of up to 14 of the nearest would have in the rigid bands. The Fermi level and the edges keep the array's repulsion between those states, except among nearly level ones, whose mean is taken. The optical mass is ne²/ε₀ωp², with ωp unscreened, so a measured plasma edge lies lower by about √ε∞. It has no enhancement by phonons. None of these functionals has the carriers' dynamical screening, which narrows a real doped crystal's gap, and only the hybrid has part of their exchange. The absorption edge is the lowest vertical transition that the carriers don't block, whether or not it's allowed, with no excitons or band tails. The band that holds no carriers is taken to shift as its edge does. The array folds host states near the conduction edge onto each other, and the dopant's self-consistent potential mixes them. The scattering potential is the root-mean-square matrix element between those that first become nearly level, about 1.44 eV from the edge and 0.55 Å⁻¹ apart, times the cell's volume. Where a second band is nearly level at the same wavevector, the mean includes the element with it too, which may be zero by symmetry. In the Born approximation the rate of scattering between them goes as its square. It isn't a mobility, and says nothing of scattering between other states. It's left out where the dopant mixes them strongly with further levels.", "known_error": "The masses missed our check against measured plasma energies: for 10 pairs of host and dopant, HSE06's median error was 32%, and the meta-GGAs' 19 to 34%. In HSE06, Mo in In₂O₃ got no mass, and counts as a miss. P in Ge was within 1%, Sn in In₂O₃ about 10% too light, C in GaAs 45% too heavy, and Nb in SrTiO₃ 65% too light. Two labs' masses for Al in ZnO themselves differ by a factor of 1.8. The rise of the absorption edge, or of the Fermi level over the valence edge, missed our check: for 10 donors in oxides and GaN, HSE06's was always above the measured one, by a median of 0.24 eV, or 82%, and the meta-GGAs' by 0.23 to 0.29 eV. It had the right order in 39 of the 41 pairs of one lab's samples that differ by over 0.05 eV. The gap's narrowing by carriers missed our check: for Si in β-Ga₂O₃ and Zn in GaAs, HSE06 gave only about 12% of that inferred from measurements, and the meta-GGAs about 5%. In our tests on F in ZnO and Al in Si, a cutoff of 620 eV with finer grids moved the meta-GGAs' change of gap, Fermi level and mass by at most 1%. For Al in 54 atoms of Si, a finer k-mesh moved HSE06's by 3%, 1% and under 1%. The array's shape matters. For 147 dopants in two shapes of cell, scaled to one concentration, r²SCAN's change of gap differed by a median of 0.012 eV (28% of it), and for one in ten by over 0.04 eV, or more than its own size. Between two shapes of cell, for 120 donors and acceptors in r²SCAN, the dopant's effect on the Fermi level differed by a median of 0.006 eV (2% of its depth), and for one in ten by over 0.04 eV (9%). Its effect on the mass differed by under 4% of the mass for nine in ten.", "HSE06, a screened hybrid": {"k_mesh": "2×2×2, shifted off Γ", "spin": "It was run without spin.", "outcome": "Each dopant gives 1 free electron to the host's conduction band, or 8.9×10²⁰ cm⁻³.", "undoped_gap_eV": 0.66, "gap_change_eV": -0.11, "conduction_edge": {"shift_eV": -0.149, "weight_kept_percent": 99, "on_the_dopant_percent": 1.7}, "valence_edge": {"shift_eV": -0.038, "weight_kept_percent": 97, "on_the_dopant_percent": 0.2}, "free_electrons": {"with_the_dopant": {"fermi_level_above_the_conduction_edge_eV": 1.593, "fermi_level_above_the_valence_edge_eV": 2.143, "absorption_edge's_rise_eV": 1.65, "optical_mass_in_electron_masses": 0.38, "unscreened_plasma_energy_eV": 1.8}, "undoped_in_a_uniform_background": {"gap_change_eV": -0.088, "fermi_level_above_the_conduction_edge_eV": 1.596, "absorption_edge's_rise_eV": 1.675, "optical_mass_in_electron_masses": 0.38, "unscreened_plasma_energy_eV": 1.8}, "undoped_with_rigid_bands": {"fermi_level_above_the_conduction_edge_eV": 1.563, "absorption_edge's_rise_eV": 1.73, "optical_mass_in_electron_masses": 0.383, "optical_mass_by_axis": {"across c": 0.395, "along c": 0.36}, "unscreened_plasma_energy_eV": 1.79, "states_at_the_fermi_level_per_eV_cm3": 1.5e+21}}, "band_at_the_fermi_surface": {"slope_over_the_undoped_band's": 1.01, "with_only_the_seven_nearest_put_down_to_the_array": 1.01, "with_the_array's_own_slowing": 1.0, "weight_kept_percent": 98, "on_the_dopant_percent": 1.6, "mostly_in_its_shell": "s", "on_the_replaced_atom_when_undoped_percent": 1.1}, "scattering_potential_for_electrons_eV_ang3": 43.0}, "r²SCAN, a meta-GGA": {"k_mesh": "4×4×4, shifted off Γ", "spin": "It was run without spin.", "outcome": "Each dopant gives 1 free electron to the host's conduction band, or 8.9×10²⁰ cm⁻³.", "undoped_gap_eV": 0.069, "conduction_edge": {"note": "It isn't well defined, since this method nearly closes the host's gap, so that it mixes with a valence state of the same symmetry."}, "valence_edge": {"shift_eV": -0.034, "weight_kept_percent": 96, "on_the_dopant_percent": 0.2}, "free_electrons": {"with_the_dopant": {"fermi_level_above_the_valence_edge_eV": 1.61, "absorption_edge's_rise_eV": 1.698, "optical_mass_in_electron_masses": 0.427, "unscreened_plasma_energy_eV": 1.7}, "undoped_in_a_uniform_background": {"fermi_level_above_the_conduction_edge_eV": 1.585, "absorption_edge's_rise_eV": 1.725, "optical_mass_in_electron_masses": 0.427, "unscreened_plasma_energy_eV": 1.7}, "undoped_with_rigid_bands": {"fermi_level_above_the_conduction_edge_eV": 1.582, "absorption_edge's_rise_eV": 1.738, "optical_mass_in_electron_masses": 0.426, "optical_mass_by_axis": {"across c": 0.439, "along c": 0.401}, "unscreened_plasma_energy_eV": 1.7, "states_at_the_fermi_level_per_eV_cm3": 1.7e+21}, "rigid_bands'_change_with_spin_orbit_coupling": {"fermi_level's_depth_eV": -0.002, "optical_mass_percent": 0}}, "band_at_the_fermi_surface": {"slope_over_the_undoped_band's": 1.0, "with_only_the_seven_nearest_put_down_to_the_array": 1.0, "with_the_array's_own_slowing": 0.99, "weight_kept_percent": 98, "on_the_dopant_percent": 1.4, "mostly_in_its_shell": "s", "on_the_replaced_atom_when_undoped_percent": 1.1}}, "TASK, a meta-GGA made for band gaps": {"k_mesh": "4×4×4, shifted off Γ", "spin": "It was run without spin.", "outcome": "Each dopant gives 1 free electron to the host's conduction band, or 8.9×10²⁰ cm⁻³.", "undoped_gap_eV": 0.585, "gap_change_eV": -0.073, "conduction_edge": {"shift_eV": -0.109, "weight_kept_percent": 99, "on_the_dopant_percent": 1.8}, "valence_edge": {"shift_eV": -0.036, "weight_kept_percent": 96, "on_the_dopant_percent": 0.2}, "free_electrons": {"with_the_dopant": {"fermi_level_above_the_conduction_edge_eV": 1.54, "fermi_level_above_the_valence_edge_eV": 2.052, "absorption_edge's_rise_eV": 1.628, "optical_mass_in_electron_masses": 0.391, "unscreened_plasma_energy_eV": 1.77}, "undoped_in_a_uniform_background": {"gap_change_eV": -0.047, "fermi_level_above_the_conduction_edge_eV": 1.546, "absorption_edge's_rise_eV": 1.66, "optical_mass_in_electron_masses": 0.39, "unscreened_plasma_energy_eV": 1.77}, "undoped_with_rigid_bands": {"fermi_level_above_the_conduction_edge_eV": 1.53, "absorption_edge's_rise_eV": 1.69, "optical_mass_in_electron_masses": 0.39, "optical_mass_by_axis": {"across c": 0.403, "along c": 0.366}, "unscreened_plasma_energy_eV": 1.77, "states_at_the_fermi_level_per_eV_cm3": 1.5e+21}}, "band_at_the_fermi_surface": {"slope_over_the_undoped_band's": 1.0, "with_only_the_seven_nearest_put_down_to_the_array": 1.0, "with_the_array's_own_slowing": 0.99, "weight_kept_percent": 98, "on_the_dopant_percent": 1.7, "mostly_in_its_shell": "s", "on_the_replaced_atom_when_undoped_percent": 1.1}, "scattering_potential_for_electrons_eV_ang3": 48.0}, "LAK, a meta-GGA made for gaps and bonding": {"k_mesh": "4×4×4, shifted off Γ", "spin": "It was run without spin.", "outcome": "Each dopant gives 1 free electron to the host's conduction band, or 8.9×10²⁰ cm⁻³.", "undoped_gap_eV": 0.349, "gap_change_eV": -0.046, "conduction_edge": {"shift_eV": -0.08, "weight_kept_percent": 99, "on_the_dopant_percent": 1.6}, "valence_edge": {"shift_eV": -0.034, "weight_kept_percent": 96, "on_the_dopant_percent": 0.2}, "free_electrons": {"with_the_dopant": {"fermi_level_above_the_conduction_edge_eV": 1.521, "fermi_level_above_the_valence_edge_eV": 1.824, "absorption_edge's_rise_eV": 1.627, "optical_mass_in_electron_masses": 0.413, "unscreened_plasma_energy_eV": 1.72}, "undoped_in_a_uniform_background": {"gap_change_eV": -0.018, "fermi_level_above_the_conduction_edge_eV": 1.523, "absorption_edge's_rise_eV": 1.658, "optical_mass_in_electron_masses": 0.413, "unscreened_plasma_energy_eV": 1.72}, "undoped_with_rigid_bands": {"fermi_level_above_the_conduction_edge_eV": 1.516, "absorption_edge's_rise_eV": 1.668, "optical_mass_in_electron_masses": 0.413, "optical_mass_by_axis": {"across c": 0.425, "along c": 0.391}, "unscreened_plasma_energy_eV": 1.72, "states_at_the_fermi_level_per_eV_cm3": 1.6e+21}}, "band_at_the_fermi_surface": {"slope_over_the_undoped_band's": 1.0, "with_only_the_seven_nearest_put_down_to_the_array": 1.0, "with_the_array's_own_slowing": 0.99, "weight_kept_percent": 98, "on_the_dopant_percent": 1.5, "mostly_in_its_shell": "s", "on_the_replaced_atom_when_undoped_percent": 1.1}, "scattering_potential_for_electrons_eV_ang3": 37.0}, "agreement": "The methods agree on the number of free carriers. At the undoped lattice the gap narrows in HSE06, TASK and LAK. Against the rigid bands', the optical mass changes by no more than 8% in HSE06, r²SCAN, TASK and LAK."}, "run_times": ["PBEsol relaxation of a doped cell in VASP, 6 runs (72 atoms): 187 to 394 s each on 8 vCPUs (AMD EPYC, Intel Xeon).", "r²SCAN relaxation of a doped cell in VASP, 2 runs (72 atoms): 1,393 to 5,302 s each on 32 vCPUs (Intel Xeon).", "r²SCAN bands of the doped cell in VASP (72 atoms): 1,806 s on 32 vCPUs (AMD EPYC).", "r²SCAN stress of the doped cell in VASP (72 atoms): 1,971 s on 32 vCPUs (Intel Xeon).", "r²SCAN stress of the undoped cell in VASP (72 atoms): 1,337 s on 32 vCPUs (Intel Xeon).", "r²SCAN bands of the undoped cell in VASP (72 atoms): 883 s on 32 vCPUs (AMD EPYC).", "r²SCAN bands of the undoped cell with carriers in a uniform background in VASP (72 atoms): 2,046 s on 32 vCPUs (Intel Xeon).", "TASK bands of the doped cell in VASP (72 atoms): 1,167 s on 32 vCPUs (Intel Xeon).", "TASK bands of the undoped cell in VASP (72 atoms): 751 s on 32 vCPUs (AMD EPYC).", "TASK bands of the undoped cell with carriers in a uniform background in VASP (72 atoms): 1,381 s on 32 vCPUs (AMD EPYC).", "LAK bands of the doped cell in VASP (72 atoms): 1,202 s on 32 vCPUs (AMD EPYC).", "LAK bands of the undoped cell in VASP (72 atoms): 1,114 s on 32 vCPUs (AMD EPYC).", "LAK bands of the undoped cell with carriers in a uniform background in VASP (72 atoms): 756 s on 32 vCPUs (Intel Xeon).", "HSE06 bands of the doped cell in VASP (72 atoms): 7,838 s on 32 vCPUs (Intel Xeon).", "HSE06 bands of the undoped cell in VASP (72 atoms): 12,680 s on 32 vCPUs (Intel Xeon).", "HSE06 bands of the undoped cell with carriers in a uniform background in VASP (72 atoms): 7,656 s on 32 vCPUs (Intel Xeon)."]}